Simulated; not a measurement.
{"property": "core-level binding energies and their shifts (XPS)", "surface": "Ge(100)-(2×1), with one SH and one H on each dimer, and every SH on the same side of the row", "species": "What this step leaves on the surface.", "step": "First ligand exchange, on Ge(100)-(2×1), with one SH and one H on each dimer, and every SH on the same side of the row: WF₆ binds at S–H and loses F as HF", "equation": "S–H* + WF₆ → S–WF₅* + HF", "notation": "A star marks what is bound to the surface.", "molecules": ["WF₆, tungsten hexafluoride", "HF, hydrogen fluoride"], "structure_from": "r²SCAN+rVV10 in our DFT code relaxed it, after a search with a learned potential. In that functional the step's energy is +0.28 eV, where a negative one is downhill. That doesn't show that the step occurs, and the product may have lower forms.", "series": ["Core levels after a step on several surfaces: WF₆ binds at X–H and loses F as HF, changing the surface"], "slab": "The slab was cut from the bulk crystal, with 7 atomic layers and an H-capped back. The lowest 2 layers and their H are held. The best arrangements from annealing with the learned potential PET-MAD-S were at most 0.01 eV lower in DFT. Here its cell has 56 Ge, 4 S, 23 H, W and 5 F in all, on 1.28 nm², which makes 0.78 of the added species per nm².", "definition": "A binding energy is the energy that takes one electron out of that atom's core shell, with the other electrons relaxed and the nuclei held, as in the main line of an X-ray photoelectron spectrum (XPS). It counts from the clean face's vacuum level, with the substrate's own lines held where they are on the clean face, as spectra are aligned in practice. A measured spectrum counts from the sample's Fermi level, and so lies several eV lower, so it's the distances between the lines here, the substrate's included, that compare with one. A shift is this line less the other, so that a positive one is a higher binding energy. Its initial-state part is the change in the depth of the shell's Kohn–Sham level without a hole, and its final-state part is the rest, which is negative where the hole is better screened. Satellites, multiplets and vibrations are left out.", "method": "Plane-wave PAW DFT in VASP 6.6.1, in r²SCAN, HSE06 and PBEsol, all on that one structure, with a cutoff of 450 eV, real-space projectors, Gaussian smearing of 0.05 eV, a shifted 2×2 mesh, and the Coulomb kernel cut off across the vacuum. The PAW files are Ge_d, S_GW, H, W_sv_GW and F. Each energy is the difference of two self-consistent total energies, with and without the hole (ΔSCF). The hole is spherical and has no spin, and the rest of the core is frozen. The runs have no spin. The electron leaves the slab. Our own classical correction turns the thin slab, with a hole in every cell, into a thick solid with one hole. It treats the hole as a charge in a layered dielectric (after Komsa and Pasquarello, Phys. Rev. Lett. 110, 095505, 2013), whose permittivity is the slab's own answer to a field in r²SCAN. With a hole the bands' fillings are held, with few or no empty bands, so VASP's warnings of too few bands and of their order are expected. The energy is minimised until a step gains under 3 meV, or for at most 16 steps (twice, if those still gain over 30), in PBEsol from the ground state's orbitals, and then in each other functional from the last one's. That aims at the state which grows out of the ground state, though where the hole pulls an empty level down, electrons can drift into it. Ge's 3d shell is in the valence, so a hole in its 3p shell stands in for one in 3d. HSE06 took one point of that mesh, plus r²SCAN's change from there to the whole mesh. Charges are Bader's, from critic2, and count the hole's own. They're only a rough guide to a shift, since a hole makes its atom's basin swell, and the border between two atoms of one element moves easily. So a species' gain of Bader electrons overstates what the hole draws from the slab, most of all where its atom is bonded to the surface. A bond here is a distance within about 0.4 Å of the sum of two covalent radii.", "scale": "The calculation gives only differences, so each functional is made to match one measured line of each element, which no shift depends on: W 4f7/2 at 31.4 eV from the Fermi level in tungsten (as given by the X-Ray Data Booklet), with HSE06 made to match r²SCAN on a smaller cell of it; F 1s at 694.31 eV in HF gas (as given by Beach, 1985); S 2p3/2 at 170.2 eV in H2S gas (as given by Jolly, 1980); Ge 3d5/2 at 36.85 eV in GeH4 gas (our estimate from the unresolved doublet's 36.9 eV in Perry and Jolly, 1973, on a later calibration).", "known_errors": "Our lab check was on bare and ended faces of Si, Ge, diamond and SiC, small organic molecules on Si and Ge, and bare III–V faces. r²SCAN missed 31 measured shifts between two lines of one element in one sample by 0.12 eV on average, or 25% of their mean size (HSE06 by 0.12 eV and PBEsol by 0.14 eV), and by 0.6 at most, and had the right sign in 24 of the 25 of 0.2 eV or more. It missed 6 distances between lines of unlike elements by 0.17 eV on average, or 0.06% (HSE06 by 0.16 eV and PBEsol by 0.24 eV), and by 0.3 at most. In a change of those from one species or surface to another it missed by 0.23 eV, or 25% of the changes' mean size. That met our own marks. It had no case like this one, with such a species on this sort of substrate, so these values' errors may be larger. A transition metal's own line in a compound is less sure: r²SCAN missed 6 measured shifts of Ti, Cr, Fe and Co between gases by 0.45 eV on average, or 18% (HSE06 by 0.30 eV). The scale of W is set in a metallic crystal, and carries over to other materials less well. On such scales r²SCAN's binding energies of gases were off from measurements by -0.1 to +0.1 eV for Sn, -1.2 to -0.3 eV for Ti, -1.1 to -0.3 eV for Cr, +0.3 to +0.4 eV for Fe and +0.2 to +0.9 eV for Co (at most 0.3%), and no other element was tested. A distance between such a line and another element's has that error too, and shifts between like compounds should be surer. On the molecules by which we chose the PAW files, r²SCAN's shifts differed on average from those of all-electron PySCF, whose whole core relaxes, by 0.07 eV for W (1%; 4 molecules; 0.03 eV in the final-state part alone), 0.03 eV for F (3%; 8 molecules; 0.01 eV in the final-state part alone), 0.29 eV for S (6%; 6 molecules; 0.05 eV in the final-state part alone) and 0.04 eV for Ge (1%; 5 molecules; 0.10 eV in the final-state part alone). In tests on a few insulators and semiconductors, a line moved by 0.03 eV on average and 0.16 at most with the holes twice as far apart, at the same coverage (21 holes, in PBEsol); by 0.03 eV on average and 0.10 at most with a thicker slab (9 holes, in PBEsol); by 0.01 eV on average and 0.08 at most with a finer k-mesh (15 holes, in PBEsol); by 0.03 eV on average and 0.13 at most with a cutoff of 600 eV and exact projectors (9 holes, in r²SCAN). No shift of a surface species from a free molecule was checked against measurements, and such a one also has the error of the face's vacuum level. The lines are for this coverage, and include the field of the species in the other cells. In three PBEsol tests outside metals, a quarter of the coverage moved a line by 0.14 to 0.37 eV, or 14 to 27% of the species' change to the vacuum level. A line also depends on its structure: bonds 0.02 Å shorter moved one molecule's Hf 4f by 0.22 eV.", "substrate": {"about": "Its own lines are of a hole on one atom near the clean slab's middle, which is only 6 Å under its outermost atoms, moved by their initial-state shifts to the mean of that element's atoms there.", "binding_energy_eV": {"Ge 3d5/2": {"r²SCAN": 34.16, "HSE06": 34.25, "PBEsol": 34.18}}, "standard_deviation_of_those_atoms'_levels_in_r²SCAN_eV": {"Ge": 0.11}, "electronic_permittivity_in_the_slab's_middle_in_r²SCAN": 16.9, "change_of_the_vacuum_level_from_the_clean_face's_in_r²SCAN_eV": 0.44}, "lines": [{"line": "W 4f7/2", "atom": "W1", "which_is": "W in F5W, bonded to 5 F, and to S of the surface", "atoms_like_it_with_itself": 1, "bond_lengths_ang": {"F": [1.84, 1.85, 1.87, 1.88, 1.89], "surface S": [2.28]}, "height_over_the_clean_face's_outermost_heavy_atom_ang": 0.7, "doubt": "Its energy was slow to settle, probably as electrons drifted into a level that the hole pulls down. So every functional's value may include some or all of that transfer, and a measured line may be split, or lie higher. The functionals differ by over 1 eV, which is far more than usual.", "binding_energy_eV": {"r²SCAN": 40.4, "HSE06": 40.88, "PBEsol": 39.88}, "shifts": [{"from": "free WF6's W bonded to 6 F", "eV": {"r²SCAN": -5.47, "HSE06": -5.56, "PBEsol": -5.3}, "initial-state_part_in_r²SCAN_eV": -1.53, "final-state_part_in_r²SCAN_eV": -3.94}], "in_r²SCAN": {"bader_charge_without_and_with_the_hole_e": [3.1, 2.77], "species'_gain_of_bader_electrons_with_the_hole": 1.0, "correction_for_the_hole's_images_already_included_eV": 2.33}}, {"line": "F 1s", "atom": "F2", "which_is": "F in F5W, bonded to W", "atoms_like_it_with_itself": 1, "bond_lengths_ang": {"W": [1.89]}, "height_over_the_clean_face's_outermost_heavy_atom_ang": 1.2, "doubt": "Its energy was slow to settle, probably as electrons drifted into a level that the hole pulls down. So every functional's value may include some or all of that transfer, and a measured line may be split, or lie higher. ", "binding_energy_eV": {"r²SCAN": 689.38, "HSE06": 689.42, "PBEsol": 689.41}, "shifts": [{"from": "free WF6's F bonded to W", "eV": {"r²SCAN": -4.01, "HSE06": -4.03, "PBEsol": -3.93}, "initial-state_part_in_r²SCAN_eV": -1.6, "final-state_part_in_r²SCAN_eV": -2.41}], "in_r²SCAN": {"bader_charge_without_and_with_the_hole_e": [-0.61, 0.03], "species'_gain_of_bader_electrons_with_the_hole": 0.55, "correction_for_the_hole's_images_already_included_eV": 2.64}}, {"line": "F 1s", "atom": "F3", "which_is": "F in F5W, bonded to W", "atoms_like_it_with_itself": 4, "bond_lengths_ang": {"W": [1.88]}, "height_over_the_clean_face's_outermost_heavy_atom_ang": -0.7, "doubt": "Its energy was slow to settle, probably as electrons drifted into a level that the hole pulls down. So every functional's value may include some or all of that transfer, and a measured line may be split, or lie higher. ", "binding_energy_eV": {"r²SCAN": 690.09, "HSE06": 690.12, "PBEsol": 690.01}, "shifts": [{"from": "free WF6's F bonded to W", "eV": {"r²SCAN": -3.31, "HSE06": -3.33, "PBEsol": -3.33}, "initial-state_part_in_r²SCAN_eV": -1.01, "final-state_part_in_r²SCAN_eV": -2.3}], "in_r²SCAN": {"bader_charge_without_and_with_the_hole_e": [-0.65, 0.01], "species'_gain_of_bader_electrons_with_the_hole": 0.36, "range_of_the_like_atoms'_initial-state_shifts_from_this_one_eV": [-0.01, 0.13], "correction_for_the_hole's_images_already_included_eV": 2.5}}, {"line": "S 2p3/2", "atom": "S4", "which_is": "surface S bonded to Ge, and to W of the species", "atoms_like_it_with_itself": 1, "bond_lengths_ang": {"Ge": [2.29], "species W": [2.28]}, "height_over_the_clean_face's_outermost_heavy_atom_ang": 0.1, "doubt": "Its energy was slow to settle, probably as electrons drifted into a level that the hole pulls down. So every functional's value may include some or all of that transfer, and a measured line may be split, or lie higher. ", "binding_energy_eV": {"r²SCAN": 166.88, "HSE06": 167.04, "PBEsol": 166.9}, "in_r²SCAN": {"bader_charge_without_and_with_the_hole_e": [-0.69, -0.45], "correction_for_the_hole's_images_already_included_eV": 2.54}}], "agreement_of_the_functionals": {"shifts_whose_sign_they_agree_on": 3, "shifts_whose_sign_they_disagree_on": 0, "their_mean_span": "0.12 eV, or 3% of the shifts' mean size"}, "clean_face's_top_atoms'_binding_energies_in_r²SCAN_eV": ["S bonded to H and Ge, 0.1 Å deep: 167.14"], "structure": {"about": "In Å, with z along the outward normal. The atoms with lines are numbered, and the rest of the species and the slab's nearest atoms follow.", "cell_ang": [[11.313, 0.0, 0.0], [0.0, 11.313, 0.0], [0.0, 0.0, 24.0]], "atoms": ["W1 0.00 0.00 0.00", "F2 -1.41 1.16 0.48", "F3 -1.13 -0.61 -1.37", "S4 1.69 -1.40 -0.59", "F 0.98 0.75 1.37", "F -0.74 -1.22 1.17", "F 0.55 1.33 -1.20", "H -1.89 2.21 -1.33", "Ge 1.86 -1.56 -2.87", "H -2.27 -2.97 -0.79", "H 3.94 -3.64 -1.39", "Ge -2.18 2.48 -2.80", "Ge -0.13 -2.44 -4.03", "S -1.46 -4.03 -0.62", "S 3.86 1.95 -0.76", "H -4.58 -0.79 -1.34", "Ge -3.09 0.58 -4.04", "Ge 3.62 -3.32 -2.86", "H 1.09 -6.45 -1.35"]}, "run_times": ["the ground state of a slab in VASP, in PBEsol and then r²SCAN, with its answer to a field (89 atoms): 1,118 s on 16 vCPUs (Intel Xeon).", "the ground state of a slab in VASP, in PBEsol and then r²SCAN and then HSE06 (89 atoms): 3,126 s on 16 vCPUs (AMD EPYC).", "a core hole of a slab in VASP, in PBEsol and then r²SCAN, 4 runs (89 atoms): 898 to 1,165 s each on 16 vCPUs (AMD EPYC, Intel Xeon).", "a core hole of a slab in VASP, in PBEsol and then r²SCAN and then HSE06, 4 runs (89 atoms): 2,243 to 3,090 s each on 16 vCPUs (AMD EPYC, Intel Xeon).", "a core hole of a slab in VASP, in r²SCAN, 2 runs (89 atoms): 922 to 1,115 s each on 16 vCPUs (AMD EPYC, Intel Xeon).", "a core hole of a slab in VASP, in r²SCAN and then HSE06, 2 runs (89 atoms): 1,894 to 2,174 s each on 16 vCPUs (Intel Xeon)."]}